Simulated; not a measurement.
{"formula": "Ti2Fe2CoRhGa2", "space_group": "P-4m2", "property": "magnetic ground state among collinear orders", "method": {"name": "r²SCAN", "program": "dft", "known_error": "On metals of V to Ni other than oxides and halides in our tests, it told rightly whether a magnet has a net moment or is an antiferromagnet in 82 of 96, made strong magnets' net moments 14% too large on average, and gave moments to 13 of 22 that have no magnetic order. Its competing phases and elements may have used any of our builds. Put on one zero, their energies agreed within 0.13 meV per atom in nine of ten, but about one magnetic run in fifty ended in another state."}, "notes": ["The moments are spins alone, and a site's is that within a sphere whose radius is about 0.4 of its atom's shortest bond.", "A label such as Fe2 counts that element's sites, in the structure's order.", "r²SCAN puts the magnetic metals Cr, Fe and Co too low in energy beside many of their compounds, so one that has been made can seem unstable, most of all where that element is among its competing phases.", "Plain r²SCAN's moments in the antiferromagnetic metals that we tested were about right where the measured ones are large, but 1 to 2 μB too high where those are about 2 μB or less. Plain r²SCAN also gives moments, small or large, to many metals that have no magnetic order."], "caution": "Some of these results are doubtful; see the notes after them.", "values": {"magnetic_order": "antiferromagnetic", "kind_of_order_is_decided_in_this_method": true, "net_moment_μB_per_formula_unit": 0.0, "site_moments_μB": {"Ti": [0.05, -0.05, 0.0], "Fe2": [0.76, -0.76], "Co": [0.27, -0.27]}, "list_of_orders": [{"order": "the ground state's order (spins opposed in half of the Co–Fe2 pairs at 2.93 Å and half of the Fe2–Fe2 pairs at 4.13 Å)", "energy_meV_per_magnetic_atom": -7.6}, {"order": "spins opposed in all of the Co–Fe2 pairs at 2.93 Å and half of the Fe2–Fe2 pairs at 4.13 Å (0.6 μB on Fe)", "energy_meV_per_magnetic_atom": -0.9}, {"order": "spins opposed in all of the Co–Fe2 pairs at 2.93 Å and none of the Fe2–Fe2 pairs at 4.13 Å (0.4 μB on Fe and 0.4 μB on Co)", "energy_meV_per_magnetic_atom": 0}]}, "structure": {"cell": {"a": 4.134, "c": 5.857}, "sites": [["Ti", "2g", 0, 0.5, 0.2442], ["Fe", "1a", 0, 0, 0], ["Fe", "1c", 0.5, 0.5, 0.5], ["Co", "1b", 0.5, 0.5, 0], ["Rh", "1d", 0, 0, 0.5], ["Ga", "2g", 0, 0.5, 0.7574]], "relaxed_in": "r²SCAN", "starting_structure": "a calculated one from the Open Quantum Materials Database"}, "ground_state": {"method": "r²SCAN", "program": "dft", "energy_above_hull_meV_per_atom": 44}, "notes_on_the_results": {"notes": ["By their coarse meshes of k-points, the list's energies can be several meV off.", "Spins are opposed in half of the Fe2–Fe2 pairs at 4.13 Å and in all at 5.85 Å. The spins form alternating (101) layers, 3.4 Å apart. DFT often gives a metal weak moments that the real one lacks, so this one's may not be real.", "This is the lowest state found from 16 collinear starts. The list's distances and energies, per magnetic atom, are from rougher runs with fewer k-points, on the structure relaxed from parallel spins. With the full k-points, and relaxed only where that promised a gain, this state lies 7.5 meV per magnetic atom below the state that parallel spins led to. Relaxing this order promised next to no gain, so its structure is the one to which the parallel start relaxed. Some spins of a parallel start turned over by themselves, so there is no relaxed parallel state to compare with. The list leaves out the state without moments, which lies at +1.5. The atoms that count as magnetic here are half of the Fe."]}}